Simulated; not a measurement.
{"formula": "Na2HoYS4", "space_group": "P2/m", "property": "refractive index and optical absorption", "method": {"name": "r²SCAN by independent particles, moved to HSE06's gap, without excitons, local fields, phonons or spin–orbit coupling", "program": "our DFT code", "known_error": "We have no test with 4f electrons held in the core, and in our tests on 54 other crystals with direct gaps over 1.2 eV, it missed the refractive index measured below the gap by 3% on average."}, "notes": ["The 4f electrons of Ho are held in the core, so every transition from or to them is missing, and the real crystal can absorb light below these onsets.", "The onsets share the error of HSE06's gap. In our tests on six semiconductors with 4f electrons in the core, HSE06's gap was narrower than the measured one, mostly an edge of absorption, by 0.35 eV on average and by up to 0.6.", "The remaining notes are on the crystal's structure and ground state.", "Ho is calculated as trivalent, with its 4f electrons held in the core, so their moment and levels are left out. Its PAW file is pslibrary's, regenerated with an added f projector that was set by agreement with VASP.", "The gap in r²SCAN is usually too narrow, but the 4f levels that are left out, above all Pr's and Tb's, can really lie inside a wide gap, and make the real one narrower still."], "structure": {"cell": {"a": 6.865, "b": 3.962, "c": 6.998, "beta": 109.09}, "sites": [["Na", "1a", 0, 0, 0], ["Na", "1e", 0.5, 0.5, 0], ["Ho", "1f", 0, 0.5, 0.5], ["Y", "1g", 0.5, 0, 0.5], ["S", "2m", 0.2412, 0, 0.7275], ["S", "2n", 0.2558, 0.5, 0.2718]], "relaxed_in": "r²SCAN", "starting_structure": "a calculated one from the Alexandria database"}, "values": {"refractive_index_at_long_wavelengths": 2.21, "electronic_permittivity": 4.87, "refractive_index_at_589_nm": 2.31, "refractive_index_at_589_nm_by_polarisation": {"perpendicular to the ab plane": 2.22, "along b": 2.35, "along a": 2.35}, "birefringence_at_long_wavelengths": 0.109, "birefringence_at_589_nm": 0.135, "abbe_number": 16, "onset_of_direct_absorption_at_1_per_μm_eV": 4.06, "onset_above_band_gap_eV": 0.83, "onset_of_direct_absorption_at_10_per_μm_eV": 4.11, "direct_absorption_at_589_nm_per_μm": 0, "efficiency_of_an_ideal_solar_cell_0.5_μm_thick_by_direct_absorption_percent": 0.0}, "ground_state": {"method": "r²SCAN", "program": "our DFT code", "energy_above_hull_meV_per_atom": 0, "magnetic_order_without_4f_moments": "none"}, "notes_on_the_results": {"notes": ["Every transition is moved up by 0.55 eV, which makes the least direct gap 3.24 eV, as in HSE06. That is also its band gap.", "The transition across r²SCAN's least direct gap, at Γ, is forbidden or nearly so: its Kane energy 2|p|²/m is under 0.01 eV. The first transition at that point whose mean Kane energy is 1 eV or more lies 0.85 eV higher.", "Direct absorption that is under 1 per μm, but can still matter in a thick piece, begins at the least direct gap of 3.24 eV.", "The polarisations' onsets lie close together: their spread, from where one reaches 1 per μm to where all do, is 0.01 eV.", "Up to 10 eV, the mean ε₂, smoothed by 0.1 eV, has peaks of 9.1 at 4.6 eV and 9.2 at 7.2 eV."]}, "run_times": {"this_property": ["Our DFT code, HSE06 single point with band energies (8 atoms, 54 k-points, bands at 5 k-points): 69 s on 16 vCPUs (Intel Xeon).", "Our DFT code, r²SCAN single point with independent-particle optics (8 atoms, 96 k-points, 24-point k-mesh for the optics, 77 bands, k·p interpolation between the k-points): 53 s on 4 vCPUs (Intel Xeon).", "Our DFT code, r²SCAN single point with independent-particle optics (8 atoms, 96 k-points, 1 k-point for the optics, 26 empty bands): 22 s on 4 vCPUs (Intel Xeon).", "Together these used 23 vCPU-minutes."]}}